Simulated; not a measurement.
{"formula": "BaFe(PO4)2", "space_group": "C2/m", "property": "electric field gradients and quadrupole couplings", "method": {"name": "r²SCAN+U (U = 2.5 eV on Fe)", "program": "dft", "known_error": "In our tests on 74 crystals, none a known magnet or with a U, 83 quadrupole couplings lay typically 10% from the measured ones, but small ones can be far off, and in four salts with nearly degenerate d orbitals Fe's Mössbauer splittings were mostly 1.6 to 3 times too large."}, "notes": ["The gradients are for atoms at rest. Vzz is the tensor's principal value of largest size. A coupling is the size of eQVzz/h, for the isotope's tabulated quadrupole moment Q (Stone, IAEA, INDC(NDS)-0833, 2021). A site's number counts its element's sites in the structure's order.", "The gradients are those of the magnetic state, whose order, uneven filling of the orbitals or slight distortion can give a site a gradient or an asymmetry that the structure's symmetry forbids. Where it makes a site's atoms differ, the largest is given. An NQR line leaves out the hyperfine field of that order, which would split it.", "The remaining notes are on the crystal's structure and ground state.", "r²SCAN+U can choose the wrong magnetic order, or give one to a crystal that really has none."], "caution": "Some of these results are doubtful; see the notes after them.", "values": {"sites": {"Ba": {"Vzz_1e21_V_per_m2": -13.8, "asymmetry": 0.26, "isotope": "137Ba", "quadrupole_coupling_size_MHz": 78.8, "highest_NQR_line_MHz": 39.8}, "Fe": {"Vzz_1e21_V_per_m2": -3.09, "asymmetry": 0.1}, "P": {"Vzz_1e21_V_per_m2": -1.61, "asymmetry": 0.1}, "O1": {"Vzz_1e21_V_per_m2": 9.49, "asymmetry": 0.6, "Vzz_axis": "at 20° to its shortest bond (to P)", "isotope": "17O", "quadrupole_coupling_size_MHz": 5.87, "highest_NQR_line_MHz": 1.66}, "O2": {"Vzz_1e21_V_per_m2": 6.58, "asymmetry": 0.1, "Vzz_axis": "towards a neighbouring P", "isotope": "17O", "quadrupole_coupling_size_MHz": 4.07, "highest_NQR_line_MHz": 1.22}, "O3": {"Vzz_1e21_V_per_m2": 8.58, "asymmetry": 0.84, "Vzz_axis": "at 19° to its shortest bond (to P)", "isotope": "17O", "quadrupole_coupling_size_MHz": 5.31, "highest_NQR_line_MHz": 1.44}}}, "structure": {"cell": {"a": 8.015, "b": 5.238, "c": 7.75, "beta": 95.85}, "sites": [["Ba", "2a", 0, 0, 0], ["Fe", "2c", 0, 0, 0.5], ["P", "4i", 0.3752, 0, 0.7008], ["O", "4i", 0.2374, 0, 0.5491], ["O", "4i", 0.3155, 0, 0.881], ["O", "8j", 0.0149, 0.2593, 0.3144]], "relaxed_in": "r²SCAN+U (U = 2.5 eV on Fe)", "starting_structure": "a calculated one, made by putting other elements into a structure from the Materials Project or the Crystallography Open Database and relaxing it with the learned potential PET-OMat"}, "ground_state": {"method": "r²SCAN+U", "program": "dft", "energy_above_hull_meV_per_atom": 57, "magnetic_order": "ferromagnetic", "kind_of_order_is_decided_in_this_method": false}, "notes_on_the_results": {"notes": ["By Löwdin's projections, O1's p orbital along the axis of Vzz holds 1.56 electrons, and the two across it 1.75 each on average; O2's p orbital along the axis of Vzz holds 1.57 electrons, and the two across it 1.73 each on average; O3's p orbital along the axis of Vzz holds 1.57 electrons, and the two across it 1.75 each on average. These counts move charge from anions to cations, so they compare only between sites with like neighbours, and to about 0.03 electron. In our tests an imbalance of under 0.2 electron followed the gradient poorly.", "At Ba, Fe and P, a coarser mesh of k-points may change the gradient by up to a quarter, or by 0.04 × 10²¹ V/m² where it is small.", "Where the asymmetry is near 1, Vzz's sign and axis say little.", "The remaining notes are on the crystal's structure and ground state.", "The magnetic order is undecided, since the lowest states are too close to rank with confidence.", "The electrons with a U may settle in several states, and this is the lowest that a search found in this cell.", "The ground state's Fermi level lies about 0.3 eV below a gap of about 2.1 eV, with 1 hole between them for every 12 atoms.", "The crystal comes out as a metal with its U, which suits insulators: a U favours moments, and an order of charges or orbitals that would open a gap can be missed."]}, "run_times": {"this_property": ["r²SCAN+U single point with electric field gradients, 2 runs (12 atoms, spin-polarised): 37 s (576 k-points) and 63 s (1,152 k-points) on 16 vCPUs (AMD EPYC).", "r²SCAN+U single point (12 atoms, 1,024 k-points, spin-polarised): 94 s on 16 vCPUs (AMD EPYC).", "Together these used 52 vCPU-minutes."]}}